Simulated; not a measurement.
{"formula": "CeCdI6", "space_group": "P-31m", "property": "refractive index and optical absorption", "method": {"name": "r²SCAN+rVV10 by independent particles, moved to HSE06's gap, without excitons, local fields, phonons or spin–orbit coupling", "program": "dft", "known_error": "In our tests on 54 crystals with direct gaps over 1.2 eV, it missed the refractive index measured below the gap by 3% on average, while Abbe numbers were about a quarter too high, and absorption near the edge was often only half the measured."}, "notes": ["The onsets share the error of HSE06's gap. In our three tests on gaps that end in an empty f level, HSE06 without spin–orbit coupling lay 0 to 1.1 eV above the measured optical gap.", "Coordinates of k are in the reciprocal axes of the conventional cell.", "The remaining notes are on the crystal's structure and ground state.", "r²SCAN leaves the 4f electron of trivalent Ce at the Fermi level, which can make an insulator a metal. A partly filled 4f shell has several states in r²SCAN, and a calculation can end in one that is up to 0.1 eV per atom above the lowest."], "caution": "Some of these results are doubtful; see the notes after them.", "structure": {"cell": {"a": 7.285, "c": 7.203}, "sites": [["Ce", "1a", 0, 0, 0], ["Cd", "1b", 0, 0, 0.5], ["I", "6k", 0.3311, 0, 0.2532]], "relaxed_in": "r²SCAN+rVV10", "starting_structure": "a calculated one from the Alexandria database"}, "values": {"refractive_index_at_long_wavelengths": 2.3, "electronic_permittivity": 5.3, "refractive_index_at_589_nm": 2.83, "refractive_index_at_589_nm_by_polarisation": {"across c": 2.9, "along c": 2.69}, "birefringence_at_long_wavelengths": 0.072, "birefringence_at_589_nm": 0.212, "abbe_number": null, "onset_of_direct_absorption_at_1_per_μm_eV": 1.86, "onset_above_band_gap_eV": 0.23, "onset_of_direct_absorption_at_10_per_μm_eV": 2.09, "direct_absorption_at_589_nm_per_μm": 10, "efficiency_of_an_ideal_solar_cell_0.5_μm_thick_by_direct_absorption_percent": 22.3}, "ground_state": {"method": "r²SCAN+rVV10", "program": "dft", "energy_above_hull_meV_per_atom": 62, "magnetic_order": "none"}, "notes_on_the_results": {"notes": ["Every transition is moved up by 0.92 eV, which makes the least direct gap 1.66 eV, as in HSE06. The band gap in HSE06 is 1.63 eV, and without phonons nothing is absorbed between the two.", "The transition across r²SCAN+rVV10's least direct gap, at a point near k = (0.67, −0.33, 0.01), is forbidden or nearly so: its Kane energy 2|p|²/m is under 0.01 eV. No transition at that point up to 3.0 eV higher has a mean Kane energy of 1 eV.", "The polarisations' onsets lie close together: their spread, from where one reaches 1 per μm to where all do, is 0.05 eV.", "Up to 9 eV, the mean ε₂, smoothed by 0.1 eV, has peaks of 4.1 at 2.3 eV, 2.0 at 3.8 eV, 7.1 at 5.2 eV and 7.9 at 7.7 eV.", "Light of 589 nm lies above the direct gap, so the index there is the real part of a complex one, which we haven't tested and which can change fast with the wavelength. The mean index doesn't rise from 656 nm to 486, where it is 2.80 and 2.00, so it has no Abbe number.", "Sunlight (AM1.5G) offers 24.6 mA/cm² above the band gap of 1.63 eV, of which a film 500 nm thick on a mirror, with no reflection at its front, absorbs 18.2. With only the radiative loss of a perfect absorber with that gap, a film's efficiency would be 22.3%. That is as uncertain as the absorption near the edge.", "The shift exceeds the gap that it corrects, so the strength of the absorption near the edge is uncertain. Local fields would lower the index and the absorption most for light polarised perpendicular to its chains. If p, d or f levels of I form a band edge, spin–orbit coupling mixes them, which can brighten a weak or forbidden transition, though not one that parity forbids. r²SCAN+rVV10 misplaces the f levels of Ce, so the transitions from or to them are unreliable.", "Spin–orbit coupling, which is left out, narrows the least direct gap by 0.23 eV, and may move the onsets by as much.", "The remaining notes are on the crystal's structure and ground state.", "The crystal's relaxation began in space group C2/m with 8 atoms in the primitive cell, and ended within 0.03 Å of the higher symmetry of space group P-31m.", "At its size, the gap in r²SCAN+rVV10 is typically 20 to 40% too narrow, by our tests, and can be under half the real one.", "Its Ce comes out tetravalent, with no moment, which is doubtful in a compound without N, O, F or Cl: in our tests Ce was trivalent in all 30 such compounds that had a gap and a measured structure, though most of their formulas ask for that. So the real crystal, if it exists, may have moments on Ce, and then a narrower gap or none, whatever the method's usual error."]}, "run_times": {"this_property": ["HSE06 single point with band energies (8 atoms, 45 k-points, bands at 7 k-points): 2.3 min on 16 vCPUs (AMD EPYC).", "r²SCAN+rVV10 single point with independent-particle optics (8 atoms, 90 k-points, 135 bands, k·p interpolation between the k-points): 3.6 min on 4 vCPUs (Intel Xeon).", "r²SCAN+rVV10 single point with independent-particle optics (8 atoms, 90 k-points, 1 k-point for the optics, 27 empty bands): 98 s on 4 vCPUs (Intel Xeon).", "Together these used 58 vCPU-minutes."]}}